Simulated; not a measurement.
{"material": "amorphous Sb₄₄S₅₆", "nominal_atomic_percent": {"S": 56.0, "Sb": 44.0}, "how_its_cells_were_made": "A learned potential (a NEP) cooled 6 melts of about 100 atoms (starting temperature 1200 K) at 0.7 K/ps, under 0.3 GPa, and another, PET-MAD, annealed them. VASP, in r²SCAN+rVV10 without spin, then relaxed each glass's atoms and volume at 0 K. The melts were cooled under a load, which was chosen to bring six trial glasses near their measured densities. So fast a quench leaves more disorder than a real glass has, and the composition may really crystallise or unmix.", "cell": "Number 2 of 6. One cell's values scatter about the glass's.", "atoms_in_the_cell": {"S": 56, "Sb": 44}, "structure": {"method": "A learned potential's quench, last relaxed in r²SCAN+rVV10 by our DFT code.", "cubic_cell_side_angstrom": 14.149, "positions_angstrom": {"S": [[13.56, 9.83, 1.78], [11.88, 3.64, 13.78], [1.29, 4.43, 3.68], [10.92, 12.33, 12.53], [4.29, 7.12, 2.56], [10.37, 5.46, 1.89], [4.68, 3.44, 2.57], [6.59, 10.99, 2.99], [4.37, 5.12, 5.99], [12.47, 6.4, 7.5], [6.91, 3.09, 10.71], [10.83, 8.99, 10.58], [0.54, 0.6, 8.94], [5.64, 1.82, 7.86], [2.92, 10.54, 1.55], [10.14, 1.88, 2.68], [9.48, 12.29, 9.25], [13.9, 1.18, 12.1], [4.12, 13.84, 1.66], [13.58, 0.89, 3.52], [4.41, 12.28, 12.53], [3.24, 2.31, 10.51], [0.68, 8.75, 6.07], [0.51, 4.93, 12.06], [1.71, 7.35, 0.08], [7.76, 9.37, 8.47], [6.33, 14.07, 4.76], [12.33, 7.28, 13.71], [10.19, 11.06, 2.08], [9.8, 2.79, 8.1], [0.58, 12.98, 0.27], [2.75, 14.05, 5.93], [5.04, 1.87, 13.31], [9.77, 1.33, 11.41], [14.11, 12.32, 6.52], [9.2, 8.35, 13.99], [11.08, 8.82, 5.02], [9.61, 5.81, 9.58], [8.88, 6.1, 6.14], [7.72, 13.51, 14.06], [4.42, 5.33, 11.76], [8.32, 2.95, 13.99], [1.44, 10.08, 12.09], [5.18, 8.6, 5.45], [8.98, 12.39, 5.4], [2.43, 6.64, 8.76], [11.61, 0.07, 6.93], [7.32, 3.32, 5.34], [4.93, 8.73, 10.71], [6.77, 5.71, 0.47], [2.22, 3.03, 7.01], [6.1, 12.47, 8.25], [8.21, 7.87, 3.17], [1.55, 2.53, 0.67], [11.7, 3.47, 5.46], [13.31, 11.32, 9.92]], "Sb": [[8.47, 9.52, 10.93], [8.04, 14.11, 8.3], [1.48, 12.05, 10.59], [0.3, 11.98, 2.55], [3.59, 10.13, 13.32], [2.28, 11.63, 5.83], [9.99, 1.68, 5.89], [3.21, 0.17, 13.58], [2.46, 2.31, 2.97], [9.71, 0.86, 13.85], [10.16, 7.48, 7.76], [6.06, 7.63, 8.79], [0.34, 0.6, 6.43], [1.56, 8.58, 2.19], [10.53, 8.63, 2.49], [5.77, 6.46, 4.44], [11.45, 12.06, 5.68], [4.36, 0.15, 9.18], [7.97, 4.37, 7.66], [12.96, 7.25, 5.29], [6.21, 1.02, 1.11], [11.86, 13.1, 2.95], [5.19, 2.08, 5.45], [8.4, 12.64, 3.01], [4.88, 4.02, 9.7], [5.42, 12.09, 5.87], [11.2, 13.61, 10.44], [3.0, 7.19, 11.11], [7.29, 9.97, 5.19], [4.34, 5.27, 0.91], [1.93, 5.23, 5.93], [7.04, 8.15, 1.02], [13.63, 1.04, 0.4], [7.73, 6.68, 10.96], [1.18, 2.92, 9.23], [8.56, 3.78, 2.16], [10.28, 5.94, 13.62], [6.76, 0.61, 10.87], [2.93, 10.59, 8.49], [12.79, 3.34, 11.57], [0.79, 8.61, 8.52], [13.98, 5.54, 0.2], [12.31, 3.02, 3.17], [12.34, 10.39, 12.02]]}}, "density": {"method": "The volume that VASP's r²SCAN+rVV10 gave after the learned potential's quench.", "known_error": "It was about 4% under the measured density in 32 chalcogenide glasses and films.", "g_per_cm3": 4.19}, "thermal_conductivity": {"method": "Calculated by the harmonic theory of Allen and Feldman, in r²SCAN+rVV10 without spin, by our plane-wave PAW DFT code. That relaxed the cell's atoms again at its volume, to 0.003 eV/Å, and found its force constants by perturbation theory, at 300 eV and Γ. They were interpolated to 4×4×4 wavevectors, with the long-ranged forces of the Born charges. A mode's diffusivity sums its couplings to the others by the heat flux, and we gave that sum's delta function a Gaussian's standard deviation of 0.46 meV, which is four spacings of the lower half of the modes. The modes have Bose–Einstein statistics, and the structure is frozen at every temperature. Anharmonicity, the long free paths of sound waves, any electrons' heat and a film's interfaces are left out.", "known_error": "It usually reads low, and it failed its check on changes. For about 35 chalcogenide glasses and films at room temperature, it gave a median of about 0.75 of the measured value, and 0.6 to 1.15 for eight in ten. Most bulk selenides read about 0.7, as did Ge₂Sb₂Te₅, the best-measured film, while one laboratory's films and two Te-rich glasses mostly read high. It followed the changes among bulk Ge–Ga–Se glasses, but among like tellurides it did worse than assuming none. Other temperatures are unchecked, and many such glasses soften or crystallise below 600 K.", "at_300_k_w_per_m_k": 0.199, "along_x_y_and_z_at_300_k_w_per_m_k": [0.206, 0.219, 0.172], "by_temperature_w_per_m_k": {"100 K": 0.154, "150 K": 0.177, "200 K": 0.188, "250 K": 0.195, "300 K": 0.199, "400 K": 0.203, "500 K": 0.205, "600 K": 0.206}}, "dielectric_response": {"method": "Perturbation theory in r²SCAN+rVV10 by our DFT code, on one shifted k-point, with the ions' part from the harmonic modes at Γ. One soft mode can dominate that part in a cell.", "known_error": "These weren't checked against measurements, and defect levels in a quenched cell's gap can inflate them. In 99 chalcogenide cells the electronic constant was a median 6% above that of a method in VASP, and the static one 9%. In this cell, the program warned that the k-points may be too few for this response.", "electronic_dielectric_constant": 8.67, "static_dielectric_constant": 18.7, "mean_born_charges_e": {"S": -2.19, "Sb": 2.78}}, "run_times": ["r²SCAN+rVV10 relaxation, perturbation theory with a field and Allen–Feldman sums in our DFT code (100 atoms): 686 s on 16 vCPUs (AMD EPYC)."]}